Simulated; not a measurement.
{"formula": "Nb8W2Mo", "space_group": "C2/m", "property": "relaxed structure and formation energy", "method": {"name": "r²SCAN", "program": "dft", "known_error": "On alloys and other crystals with few anions or none in our tests, it missed measured formation enthalpies by 0.05 eV per atom and volumes by 1.5% on average. Its competing phases and elements may have used any of our builds. Put on one zero, their energies agreed within 0.13 meV per atom in nine of ten, but about one magnetic run in fifty ended in another state."}, "notes": ["A learned potential took the relaxation's first steps, and DFT finished it. No distortion of lower symmetry was looked for, except any that an order of spins or orbitals brings, so the crystal may be unstable against one.", "The values with spin–orbit coupling rest on a further run, with no atom moved. All the others leave it out.", "The hull is built from a list of measured and predicted phases of these elements, in the same method. Most of those were relaxed by a learned potential and then loosely by DFT, which in a few left the potential's cell as it was.", "In our tests the cohesive energies of 22 transition metals missed by 0.4 eV per atom on average, and a compound carries its elements' errors in proportion.", "The states at the Fermi level are averaged over about 0.1 eV.", "A label such as Nb1 counts that element's sites, in the structure's order.", "The formation energy is relative to bcc Nb, bcc W and bcc Mo.", "Our list of phases has no other structure of this formula, so none was compared."], "structure": {"cell": {"a": 13.438, "b": 4.62, "c": 7.097, "beta": 120.15}, "sites": [["Nb", "4i", 0.0943, 0, 0.4509], ["Nb", "4i", 0.1801, 0, 0.9158], ["Nb", "4i", 0.3639, 0, 0.8147], ["Nb", "4i", 0.4511, 0, 0.2753], ["W", "4i", 0.2739, 0, 0.3649], ["Mo", "2a", 0, 0, 0]], "relaxed_in": "r²SCAN", "before_relaxation": {"source": "a calculated one from the Alexandria database", "space_group": "C2/m", "cell": {"a": 13.458, "b": 4.634, "c": 7.124, "beta": 119.8}, "sites": [["Nb", "4i", 0.0939, 0, 0.4513], ["Nb", "4i", 0.1803, 0, 0.915], ["Nb", "4i", 0.3638, 0, 0.8147], ["Nb", "4i", 0.4517, 0, 0.2746], ["W", "4i", 0.2737, 0, 0.3648], ["Mo", "2a", 0, 0, 0]]}}, "values": {"formation_energy_eV_per_atom": -0.04, "energy_above_hull_meV_per_atom": 8, "cohesive_energy_eV_per_atom": 6.68, "band_gap_eV": 0.0, "states_at_fermi_level_per_eV_per_atom": 0.93, "unenhanced_sommerfeld_coefficient_mJ_per_K2_per_mol_of_atoms": 2.19, "density_g_per_cm3": 10.52, "volume_Å3_per_atom": 17.32, "magnetic_order": "none", "formation_energy_with_spin_orbit_eV_per_atom": -0.034, "band_gap_with_spin_orbit_eV": 0.0, "states_at_fermi_level_with_spin_orbit_per_eV_per_atom": 0.93, "dimensions_of_bonding": 3, "is_polar": false, "nearest_neighbours_Å": {"Nb–W": 2.76, "Nb–Mo": 2.77}, "neighbours": {"Nb1": "3 W (1 at 2.77 and 2 at 2.80 Å), 1 Mo at 2.79 Å and 10 Nb at 2.86 to 3.28 Å", "Nb2": "1 Mo at 2.77 Å, 3 W (1 at 2.78 and 2 at 3.31 Å) and 10 Nb at 2.81 to 3.28 Å", "Nb3": "3 W (1 at 2.79 and 2 at 2.83 Å), 2 Mo at 2.83 Å and 9 Nb at 2.86 to 3.26 Å", "Nb4": "2 W at 2.76 and 3.27 Å, 10 Nb (7 at 2.77 to 2.87 and 3 at 3.23 to 3.27 Å) and 2 Mo at 3.30 Å", "W": "11 Nb (8 at 2.76 to 2.83 and 3 at 3.27 to 3.31 Å), 2 W at 3.27 Å and 1 Mo at 3.27 Å", "Mo": "12 Nb (8 at 2.77 to 2.83 and 4 at 3.30 Å) and 2 W at 3.27 Å"}, "lowest_mixture_of_other_formulas": [{"formula": "NbW", "space_group": "Fd-3m", "share_of_atoms": 0.364, "formation_energy_eV_per_atom": -0.058, "structure_is_from": "OQMD"}, {"formula": "Nb", "share_of_atoms": 0.364}, {"formula": "Nb2Mo", "space_group": "I4/mmm", "share_of_atoms": 0.273, "formation_energy_eV_per_atom": -0.1, "structure_is_from": "Alexandria"}], "energy_above_that_mixture_meV_per_atom": 8}, "notes_on_the_results": {"notes": ["The relaxed crystal is itself among the listed phases, one from Alexandria.", "No lower state came from starting with parallel or opposed spins."]}, "run_times": {"relaxation_and_ground_state": ["The learned potential PET-MAD, first guess at the structure, which DFT may not use (11 atoms): 17 s on 4 vCPUs (AMD EPYC).", "r²SCAN single point, 2 runs (11 atoms): 9 s (48 k-points, spin-polarised) and 9 s (200 k-points, light settings) on 4 vCPUs (AMD EPYC).", "r²SCAN single point, 21 runs (11 atoms): from 9 s to 20 s (both of those: 200 k-points, spin-polarised, light settings) on 16 vCPUs (AMD EPYC), summing to 4.2 min.", "r²SCAN relaxation, 2 runs (11 atoms): 15 s (192 k-points, 7 steps) and 24 s (525 k-points, 5 steps) on 16 vCPUs (AMD EPYC).", "r²SCAN single point with band energies (11 atoms, 240 k-points, bands at 296 k-points): 21 s on 16 vCPUs (AMD EPYC).", "r²SCAN single point with density of states (11 atoms, 108 k-points, 864-point k-mesh for the density of states): 12 s on 16 vCPUs (AMD EPYC).", "r²SCAN+SOC single point with density of states (11 atoms, 108 k-points, 864-point k-mesh for the density of states): 39 s on 16 vCPUs (AMD EPYC).", "Together these used 99 vCPU-minutes."]}}